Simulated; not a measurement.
{"formula": "CeGa3(BO3)4", "space_group": "R32", "property": "magnetic ground state among collinear orders", "method": {"name": "r²SCAN+U (U = 1 eV on Ce)", "program": "dft", "known_error": "On oxides and halides of Ce and uranium we have tested it on only two measured magnets, which are too few to give its error."}, "notes": ["The moments are spins alone, and a site's is that within a sphere whose radius is about 0.4 of its atom's shortest bond.", "The electrons with a U may settle in several states, and this is the lowest that a search found in this cell. The moment on Ce is the spin alone, without the orbital moment, which opposes the spin and is usually larger.", "In our tests on UO₂, CeO₂ and CeF₃, the gap in r²SCAN+U was about 1 to 3 eV too narrow (against the measured gaps in Chen and Kaltsoyannis, J. Phys. Chem. C 126, 11426, 2022; Lukens et al., Chemical Science, 2023; and Itoh et al., Journal of Luminescence, 2009)."], "caution": "Some of these results are doubtful; see the notes after them.", "values": {"magnetic_order": "ferromagnetic", "kind_of_order_is_decided_in_this_method": false, "net_moment_μB_per_formula_unit": 1.0, "magnetisation_T": 0.059, "site_moments_μB": {"Ce": 0.95}, "list_of_orders": [{"order": "spins opposed in 2/3 of the Ce–Ce pairs at 6.04 Å", "energy_meV_per_magnetic_atom": -0.1}, {"order": "spins opposed in all of the Ce–Ce pairs at 6.04 Å", "energy_meV_per_magnetic_atom": -0.1}, {"order": "spins opposed in half of the Ce–Ce pairs at 6.04 Å", "energy_meV_per_magnetic_atom": -0.1}, {"order": "spins opposed in 1/3 of the Ce–Ce pairs at 6.04 Å", "energy_meV_per_magnetic_atom": 0.0}, {"order": "parallel spins", "energy_meV_per_magnetic_atom": 0}]}, "structure": {"cell": {"a": 9.516, "c": 7.538}, "sites": [["Ce", "3a", 0, 0, 0], ["Ga", "9d", 0.5529, 0, 0], ["B", "3b", 0, 0, 0.5], ["B", "9e", 0.4437, 0, 0.5], ["O", "9e", 0.5895, 0, 0.5], ["O", "9e", 0.8544, 0, 0.5], ["O", "18f", 0.029, 0.2172, 0.189]], "relaxed_in": "r²SCAN+U (U = 1 eV on Ce)", "starting_structure": "a calculated one from the Alexandria database"}, "ground_state": {"method": "r²SCAN+U", "program": "dft", "energy_above_hull_meV_per_atom": 7}, "notes_on_the_results": {"notes": ["By their coarse meshes of k-points, the list's energies can be several meV off.", "The lowest orders that were compared lie within 1 meV per magnetic atom of each other, so in this method the crystal would order only below about 10 K, if at all, unless other pairs of spins couple more strongly.", "The magnetic order is undecided, since the lowest states are too close to rank with confidence. One of them has opposed spins and no net moment, and the values are for another. The pairs that O bridges at over 140° are Ce–O–Ce at 6.04 Å (149°).", "This is the lowest state found from six collinear starts. The list's distances and energies, per Ce, are from rougher runs with fewer k-points, on the structure relaxed from parallel spins. With the full k-points, and relaxed only where that promised a gain, the best other state lies within 0.1 meV per Ce of it. The list leaves out the state without moments, which lies at +963."]}}